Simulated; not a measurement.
{"formula": "Cs4(SH)2Se", "space_group": "I4/mmm", "property": "electric field gradients and quadrupole couplings", "method": {"name": "r²SCAN+rVV10", "program": "dft", "known_error": "In our tests on 74 crystals, 83 quadrupole couplings of various elements lay typically 10% from the measured ones, and within 25% four times in five, though small ones can be far off."}, "notes": ["The gradients are for atoms at rest. Vzz is the tensor's principal value of largest size. A coupling is the size of eQVzz/h, for the isotope's tabulated quadrupole moment Q (Stone, IAEA, INDC(NDS)-0833, 2021).", "Our tests had no ²H.", "The remaining notes are on the crystal's structure and ground state.", "The gap in r²SCAN+rVV10 is typically 20 to 30% too narrow, by our tests."], "values": {"sites": {"Cs": {"Vzz_1e21_V_per_m2": -7.2, "asymmetry": 0.41, "isotope": "133Cs", "quadrupole_coupling_size_MHz": 0.597, "highest_NQR_line_MHz": 0.126}, "H": {"Vzz_1e21_V_per_m2": 1.88, "asymmetry": 0.0, "isotope": "2H", "quadrupole_coupling_size_MHz": 0.13, "highest_NQR_line_MHz": 0.097}, "Se": {"Vzz_1e21_V_per_m2": 0.28, "asymmetry": 0.0}, "S": {"Vzz_1e21_V_per_m2": 17.8, "asymmetry": 0.0, "Vzz_axis": "along c (towards a neighbouring H)", "isotope": "33S", "quadrupole_coupling_size_MHz": 29.8, "highest_NQR_line_MHz": 14.9}}}, "structure": {"cell": {"a": 6.15, "c": 15.888}, "sites": [["Cs", "8g", 0, 0.5, 0.1301], ["H", "4e", 0, 0, 0.1753], ["Se", "2a", 0, 0, 0], ["S", "4e", 0, 0, 0.2612]], "relaxed_in": "r²SCAN+rVV10", "starting_structure": "a calculated one from the Alexandria database"}, "ground_state": {"method": "r²SCAN+rVV10", "program": "dft", "energy_above_hull_meV_per_atom": 29, "magnetic_order": "none"}, "notes_on_the_results": {"notes": ["By Löwdin's projections, S's p orbital along the axis of Vzz holds 1.21 electrons, and the two across it 1.73 each on average. These counts move charge from anions to cations, so they compare only between sites with like neighbours, and to about 0.03 electron. In our tests such counts followed large changes of a gradient, but not always those of about 10%."]}, "run_times": {"this_property": ["r²SCAN+rVV10 single point with electric field gradients (9 atoms, 147 k-points): 18 s on 4 vCPUs (Intel Xeon).", "r²SCAN+rVV10 single point (9 atoms, 147 k-points): 27 s on 4 vCPUs (Intel Xeon).", "Together these used 3.0 vCPU-minutes."]}}